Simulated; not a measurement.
{"formula": "YAuS2", "space_group": "R-3m", "property": "point defect", "of": {"defect": "Mg on Y's site"}, "method": {"name": "r²SCAN+rVV10 supercell at one k-point, searched from several starting structures in PBEsol, corrected for its size, and set against HSE06's band edges", "program": "VASP 6.6.1, with our DFT code for the band edges and the permittivity, and pydefect 0.10.1 for the correction", "known_error": "Twenty-four acceptors' levels were 0.26 eV from measured ones on average, and mostly too deep; formation energies were 0.5 eV off for Schottky and Frenkel pairs, nearly all in halides, and a like calculation of neutral oxygen vacancies was 0.8 eV off."}, "notes": ["Charges from +1 to −1 were calculated, in a supercell of 48 atoms whose images lie 11.2 Å apart. There, at one mean-value k-point, away from Γ, VASP relaxed eight defect structures with PBEsol, and then, with r²SCAN+rVV10, the best at each charge that the defect held. A relaxation stops, often at its first step in the second functional, once it is predicted to gain under 4 meV more in the first or 8 meV in the second, and that gain is counted. One that runs out of steps may have up to 50 meV left. The size correction (after Kumagai and Oba) uses a static permittivity of 9.0 to 10.0 by axis.", "The remaining notes are on the crystal's structure and ground state.", "The gap in r²SCAN+rVV10 is typically 20 to 30% too narrow, by our tests.", "With spin–orbit coupling a gap in r²SCAN+rVV10 is usually too narrow, so it needn't be nearer the real one than the gap without."], "caution": "Some of these results are doubtful; see the notes after them.", "values": {"host_band_gap_eV": 2.76, "stable_charges": [0, -1], "transition_levels": [{"charges": "0/-1", "above_valence_band_eV": 0.08, "below_conduction_band_eV": 2.67, "kind": "shallow acceptor"}], "formation_energy_with_fermi_level_at_valence_band_top_eV": {"0": 1.38, "-1": 1.46}, "formation_energy_with_fermi_level_in_mid_gap_eV": 0.08, "growth_for_these_energies": {"favours_the_defect": "most", "chemical_potentials_from_elements_at_0_K_eV": {"Mg": -3.22, "Y": -5.8}, "in_equilibrium_with": ["the phases into which the crystal would decompose, in its place", "elemental Au", "solid AuS from our own calculations", "solid Y₂S₃ from the Materials Project", "solid MgS from the Materials Project"]}}, "structure": {"cell": {"a": 4.06, "c": 22.081}, "sites": [["Y", "3a", 0, 0, 0], ["Au", "3b", 0, 0, 0.5], ["S", "6c", 0, 0, 0.3968]], "relaxed_in": "r²SCAN+rVV10", "starting_structure": "a calculated one from the Alexandria database"}, "ground_state": {"method": "r²SCAN+rVV10", "program": "our DFT code", "energy_above_hull_meV_per_atom": 78, "magnetic_order": "none"}, "notes_on_the_results": {"notes": ["Aligned by the mean electrostatic potential, HSE06's valence-band top lies 0.41 eV below r²SCAN+rVV10's, and its conduction-band bottom 0.28 eV above r²SCAN+rVV10's, whose gap is 2.06 eV with the supercell's settings. These values leave out spin–orbit coupling, which narrows the ground state's gap by 0.18 eV. Unless it is said below, a deep level stays put while those edges move, so its depth changes by that edge's shift.", "The level (0/−1) is shallow: no deeper state of its hole was found by a search that began in PBEsol, and a hydrogen-like model with a calculated band mass of 0.58 free-electron masses binds it by roughly 0.084 eV.", "At a charge of −1, it has 6 S at 2.63 to 2.67 Å, where Y had 6 S at 2.73 Å.", "These energies put the crystal 78 meV per atom above its competing phases of other formulas, so it is taken as level with them, which narrows the chemical potentials' range or fixes them.", "With the Fermi level less than 1.30 eV below the conduction-band bottom its energy is below zero, so it would form until it had pushed the Fermi level back. No growth is in equilibrium with so unstable a crystal. Its own atoms' chemical potentials are on average 0.08 eV higher than those that are used, and one element's may be many times that, which would shift the formation energies, but not the levels.", "Only the nearest neighbours are listed, so longer bonds may be left out. HSE06 often makes so wide a gap too narrow, by a few tenths of an eV or, in the widest, by over 2 eV, so levels may lie further from one edge or both than is given, and one just inside the true gap may be missed. The edges' error also passes into the formation energies of charged states, and of those with a shallow or localised carrier.", "The remaining notes are on the crystal's structure and ground state.", "Another structure of this formula, one built by analogy with a form of YCuS₂, in space group Pnma, lies 37 meV per atom below the crystal."]}, "run_times": {"this_property": ["Our DFT code, r²SCAN single point, 2 runs (4 atoms): 4 s (100 k-points) and 7 s (400 k-points) on 4 vCPUs (AMD EPYC).", "Our DFT code, r²SCAN single point with band energies, 4 runs (4 atoms): from 5 s (100 k-points, bands at 18 k-points) to 7 s (196 k-points, bands at 4 k-points) on 4 vCPUs, summing to 24 s.", "Our DFT code, HSE06 single point with band energies (4 atoms, 100 k-points, bands at 4 k-points): 24 s on 16 vCPUs (Intel Xeon).", "Our DFT code, r²SCAN DFPT Γ-point phonons, permittivity and Born charges with their ground state (4 atoms, 196 k-points, further k-points of its own for the field's response): 47 s on 4 vCPUs (Intel Xeon).", "pydefect, finite-size charge corrections, 7 runs: 2 to 3 s each on 4 vCPUs (AMD EPYC), summing to 15 s.", "Its runs, timed or not, include those on the perfect crystal, and any on an element, but not those behind its hull of competing phases."]}}